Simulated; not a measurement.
{"formula": "Zn3GeTe2F6", "space_group": "C2", "property": "orbital make-up of the electronic states", "method": {"name": "r²SCAN, with Löwdin's projections of the states", "program": "our DFT code", "known_error": "In our tests on 61 crystals, our DFT code and VASP agreed within 0.05 eV on a centre and 1 point on a share nine times in ten, but another choice of orbitals often changes a share by 10 to 60% of itself, and typically moves a centre by 0.1 eV, or by 0.3 for an early metal's d and 0.7 for a metal's p."}, "notes": ["Our DFT code projects the states on free atoms' orbitals, made orthogonal by Löwdin's method, and our own script averages over energy, so counts and shares are approximate.", "A shell's centre is the mean energy of the middle 80% of its filled states, over all its element's atoms, and its marks are the means around their 10% and 90% points. Its count includes its share of the bonds, so a formally empty shell has one too.", "What a shell has below the lowest energy that is counted, as in the 2s bands of N, O and F, is left out, so its count can be short.", "In our tests against measurement (in arXiv:1505.05245 and arXiv:2007.11150), r²SCAN put the d states of Zn and Cd 1.6 to 3.2 eV too high.", "Energies are from the valence-band top, and states are counted down to −12 eV, or −17 for Zn 3d, Ge 4s and Te 5s. A shell may have gaps between its marks, so its centre is a mean and needn't be a level. Weight in a distant band can pull a mark far out, and the centre too.", "The shares of the highest filled and the lowest empty state are means over any states that are degenerate with them. Those within 0.3 eV can differ, since a flatter band nearby can outweigh that state.", "These states are calculated without spin–orbit coupling, which would split Te 5p.", "The remaining notes are on the crystal's structure and ground state.", "The gap of a halide in r²SCAN is typically 25 to 35% too narrow, by our tests.", "With spin–orbit coupling a gap in r²SCAN is usually too narrow, so it needn't be nearer the real one than the gap without."], "caution": "Some of these results are doubtful; see the notes after them.", "structure": {"cell": {"a": 12.852, "b": 7.032, "c": 4.533, "beta": 94.61}, "sites": [["Zn", "2a", 0, 0, 0], ["Zn", "4c", 0.2107, 0.3165, 0.7408], ["Ge", "2b", 0, 0.6191, 0.5], ["Te", "4c", 0.1774, 0.1258, 0.2256], ["F", "4c", 0.0609, 0.8078, 0.7347], ["F", "4c", 0.0611, 0.4366, 0.7352], ["F", "4c", 0.1108, 0.6253, 0.2918]], "relaxed_in": "r²SCAN", "starting_structure": "a calculated one from the Alexandria database"}, "values": {"filled_shells": {"Zn 3d": {"electrons_per_atom": 10.0, "centre_eV": -5.97, "lower_mark_eV": -6.4, "upper_mark_eV": -5.1}, "Ge 4s": {"electrons_per_atom": 0.5, "centre_eV": -9.65, "lower_mark_eV": -9.7, "upper_mark_eV": -8.4}, "Ge 4p": {"electrons_per_atom": 0.7, "centre_eV": -6.75, "lower_mark_eV": -7.5, "upper_mark_eV": -4.7}, "Te 5s": {"electrons_per_atom": 1.9, "centre_eV": -10.46, "lower_mark_eV": -10.8, "upper_mark_eV": -7.7}, "Te 5p": {"electrons_per_atom": 4.9, "centre_eV": -1.53, "lower_mark_eV": -4.5, "upper_mark_eV": -0.5}, "F 2p": {"electrons_per_atom": 5.6, "centre_eV": -4.75, "lower_mark_eV": -7.4, "upper_mark_eV": -3.2}}, "shares_within_0.3_eV_of_the_valence_band_top_percent": {"Te 5p": 88, "Zn 3d": 5, "F 2p": 2, "the rest": 4}, "shares_within_0.3_eV_of_the_conduction_band_bottom_percent": {"Te 5s": 19, "Ge 4s": 6, "Te 5p": 5, "F 2p": 3, "the rest": 65}, "shares_of_the_highest_filled_state_percent": {"Te 5p": 90, "Zn 3d": 5, "F 2p": 1, "the rest": 3}, "shares_of_the_lowest_empty_state_percent": {"Te 5s": 21, "Ge 4s": 7, "F 2p": 3, "Te 5p": 1, "the rest": 68}}, "ground_state": {"method": "r²SCAN", "program": "our DFT code", "energy_above_hull_meV_per_atom": 44, "magnetic_order": "none"}, "notes_on_the_results": {"notes": ["The rest of the states lies in shells that aren't named, such as most elements' outer s, or in no orbital, as between the atoms. At the conduction-band bottom it is so large that the named shells are a poor description. Most metals' empty p shells aren't projected on, so their neighbours' counts and shares take in part of that weight."]}, "run_times": {"this_property": ["Our DFT code, r²SCAN single point with density of states (12 atoms, 96 k-points, 972-point k-mesh for the density of states): 54 s on 16 vCPUs (AMD EPYC)."]}}